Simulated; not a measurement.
{"formula": "Ti4In2CN", "space_group": "P-3m1", "property": "plasma frequency and Fermi velocity", "method": {"name": "r²SCAN", "program": "The DFT code and BoltzTraP2 26.3.1", "known_error": "In our tests on 28 metals, its plasma frequencies missed the measured ones by 13% in the median and were mostly too high, most of all in the magnets Fe and FeSn, at 1.7 and 2.6 times the measured."}, "notes": ["BoltzTraP2 interpolated the bands from 550 irreducible k-points. The sums over the Fermi surface are at 300 K, without spin–orbit coupling. The plasma frequency is Drude's, unscreened. All electrons are taken to have one mean free path λ, which isn't calculated. Correlations that make electrons heavier are left out."], "values": {"plasma_frequency_eV": 3.07, "rms_fermi_velocity_1e5_m_per_s": 3.56, "resistivity_times_mean_free_path_1e-16_ohm_m2": 20.9, "lowest_plasma_frequency_eV": 2.13, "highest_plasma_frequency_eV": 3.44, "resistivity_times_mean_free_path_along_best_axis_1e-16_ohm_m2": 16.0, "resistivity_times_mean_free_path_along_worst_axis_1e-16_ohm_m2": 53.4}, "structure": {"cell": {"a": 3.113, "c": 13.99}, "sites": [["Ti", "2d", "1/3", "2/3", 0.0797], ["Ti", "2d", "1/3", "2/3", 0.4228], ["In", "2d", "1/3", "2/3", 0.7479], ["C", "1a", 0, 0, 0], ["N", "1b", 0, 0, 0.5]], "relaxed_in": "r²SCAN", "starting_structure": "a calculated one, made by putting other elements into a structure from the Materials Project or the Crystallography Open Database and relaxing it with the learned potential PET-OMat"}, "ground_state": {"method": "r²SCAN", "program": "dft", "energy_above_hull_meV_per_atom": 0, "magnetic_order": "none"}, "notes_on_the_results": {"notes": ["The plasma frequency is 3.44 eV in the ab plane and 2.13 along c, with a root mean square of 3.07. On their own k-mesh, these sums have 0.42 states per eV and atom at the Fermi level.", "The resistivity times λ is 16.0 × 10⁻¹⁶ Ω m² in the ab plane and 53.4 along c, with a harmonic mean of 20.9."]}, "run_times": {"this_property": ["r²SCAN single point with band energies, 2 runs (8 atoms, 441 k-points): 18 s (bands at 100 k-points) and 20 s (bands at 181 k-points) on 4 vCPUs (AMD EPYC).", "r²SCAN single point with band energies, 3 runs (8 atoms, 441 k-points): from 14 s (bands at 550 k-points) to 25 s (bands at 320 k-points) on 16 vCPUs (AMD EPYC), summing to 56 s.", "BoltzTraP2, band interpolation and Boltzmann transport, 3 runs (8 atoms, 6 bands): from 7 s (100 irreducible k-points) to 7 s (550 irreducible k-points) on 4 vCPUs (AMD EPYC), summing to 21 s.", "Together these used 19 vCPU-minutes."]}}